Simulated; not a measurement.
{"formula": "Ce2IrIn8", "space_group": "P4/mmm", "property": "orbital make-up of the electronic states", "method": {"name": "r²SCAN, with Löwdin's projections of the states", "program": "our DFT code", "known_error": "In our tests on 61 crystals, our DFT code and VASP agreed within 0.05 eV on a centre and 1 point on a share nine times in ten, but another choice of orbitals often changes a share by 10 to 60% of itself, and typically moves a centre by 0.1 eV, or by 0.3 for an early metal's d and 0.7 for a metal's p."}, "notes": ["Our DFT code projects the states on free atoms' orbitals, made orthogonal by Löwdin's method, and our own script averages over energy, so counts and shares are approximate.", "A shell's centre is the mean energy of the middle 80% of its filled states, over all its element's atoms, and its marks are the means around their 10% and 90% points. Its count includes its share of the bonds, so a formally empty shell has one too.", "Energies are from the Fermi level, and states are counted down to −12 eV, or −17 for Ce 5d, In 5s and In 5p. A shell may have gaps between its marks, so its centre is a mean and needn't be a level. Weight in a distant band can pull a mark far out, and the centre too.", "Densities of states are of both spins, and are converged to about 5%, except beside narrow peaks and in dips. Those at the Fermi level are averaged over about 0.1 eV, so beside a steep edge they take in its tail.", "The rest of the states lies in shells that aren't named, such as most elements' outer s, or in no orbital, as between the atoms. Most metals' empty p shells aren't projected on, so their neighbours' counts and shares take in part of that weight.", "The d shell of Ce is wide enough to take in part of the neighbours' states, so its weight in the filled states and at the Fermi level can be too high.", "These states are calculated without spin–orbit coupling, which would split Ce 4f, In 5p and Ir 5d.", "The remaining notes are on the crystal's structure and ground state.", "r²SCAN leaves the 4f electron of trivalent Ce at the Fermi level, which can make an insulator a metal. A partly filled 4f shell has several states in r²SCAN, and a calculation can end in one that is up to 0.1 eV per atom above the lowest.", "r²SCAN can give a metal moments that are too large, or that the real one lacks, and can choose the wrong order."], "values": {"filled_shells": {"Ce 5d": {"electrons_per_atom": 2.6, "centre_eV": -2.27, "lower_mark_eV": -5.9, "upper_mark_eV": -0.5}, "Ce 4f": {"electrons_per_atom": 1.1, "centre_eV": -0.44, "lower_mark_eV": -1.2, "upper_mark_eV": -0.1}, "Ir 5d": {"electrons_per_atom": 8.1, "centre_eV": -2.57, "lower_mark_eV": -4.3, "upper_mark_eV": -1.2}, "In 5s": {"electrons_per_atom": 1.1, "centre_eV": -5.49, "lower_mark_eV": -8.1, "upper_mark_eV": -2.4}, "In 5p": {"electrons_per_atom": 1.9, "centre_eV": -2.94, "lower_mark_eV": -7.0, "upper_mark_eV": -0.7}}, "states_at_the_fermi_level_per_eV_per_atom": 0.47, "mean_states_per_eV_per_atom_in_ranges_from_the_fermi_level": {"−1.5 to 0 eV": 0.65, "−0.3 to 0 eV": 0.5, "0 to 0.3 eV": 0.57, "0 to 1.5 eV": 1.4}, "shares_at_the_fermi_level_percent": {"In 5p": 33, "Ce 4f": 32, "Ce 5d": 17, "In 5s": 9, "Ir 5d": 7, "the rest": 2}, "states_at_the_fermi_level_per_eV_per_atom_of_its_element": {"Ce 5d": 0.44, "Ce 4f": 0.83, "Ir 5d": 0.34, "In 5s": 0.056, "In 5p": 0.22}}, "structure": {"cell": {"a": 4.705, "c": 12.192}, "sites": [["Ce", "2g", 0, 0, 0.3063], ["Ir", "1a", 0, 0, 0], ["In", "2e", 0, 0.5, 0.5], ["In", "2h", 0.5, 0.5, 0.3057], ["In", "4i", 0, 0.5, 0.1204]], "relaxed_in": "r²SCAN", "starting_structure": "a measured one from the Crystallography Open Database"}, "ground_state": {"method": "r²SCAN", "program": "our DFT code", "energy_above_hull_meV_per_atom": 0, "magnetic_order": "antiferromagnetic"}, "notes_on_the_results": {"notes": ["Within 1.5 eV of the Fermi level the density of states, per eV and atom and averaged over about 0.1 eV, is highest (3.27) at +1.35 eV. Within 1.5 eV of the Fermi level it is lowest (0.47) at +0.05 eV."]}, "run_times": {"this_property": ["Our DFT code, r²SCAN single point with density of states (22 atoms, 6×6×6 k-mesh, 10×10×10 k-mesh for the density of states, spin-polarised): 1.8 min on 16 vCPUs (AMD EPYC)."]}}